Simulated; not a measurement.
{"formula": "MnGaGe", "space_group": "P4/nmm", "property": "orbital make-up of the electronic states", "method": {"name": "r²SCAN, with Löwdin's projections of the states", "program": "our DFT code", "known_error": "In our tests on 61 crystals, our DFT code and VASP agreed within 0.05 eV on a centre and 1 point on a share nine times in ten, but another choice of orbitals often changes a share by 10 to 60% of itself, and typically moves a centre by 0.1 eV, or by 0.3 for an early metal's d and 0.7 for a metal's p."}, "notes": ["Our DFT code projects the states on free atoms' orbitals, made orthogonal by Löwdin's method, and our own script averages over energy, so counts and shares are approximate.", "A shell's centre is the mean energy of the middle 80% of its filled states, over all its element's atoms, and its marks are the means around their 10% and 90% points. Its count includes its share of the bonds, so a formally empty shell has one too.", "Energies are from the Fermi level, and states are counted down to −12 eV, or −17 for Ga 4s, Ga 4p, Ge 4s and Ge 4p. A shell may have gaps between its marks, so its centre is a mean and needn't be a level. Weight in a distant band can pull a mark far out, and the centre too.", "Densities of states are of both spins, and are converged to about 5%, except beside narrow peaks and in dips. Those at the Fermi level are averaged over about 0.1 eV, so beside a steep edge they take in its tail.", "The rest of the states lies in shells that aren't named, such as most elements' outer s, or in no orbital, as between the atoms. Most metals' empty p shells aren't projected on, so their neighbours' counts and shares take in part of that weight.", "The remaining notes are on the crystal's structure and ground state.", "r²SCAN can give a metal moments that are too large, or that the real one lacks, and can choose the wrong order.", "r²SCAN's large moments on Mn made several metals' volumes over 5% too large in our tests."], "values": {"filled_shells": {"Mn 3d": {"electrons_per_atom": 5.7, "centre_eV": -2.8, "lower_mark_eV": -4.7, "upper_mark_eV": -0.7}, "Ga 4s": {"electrons_per_atom": 1.2, "centre_eV": -6.45, "lower_mark_eV": -10.5, "upper_mark_eV": -1.5}, "Ga 4p": {"electrons_per_atom": 2.1, "centre_eV": -4.3, "lower_mark_eV": -10.1, "upper_mark_eV": -0.9}, "Ge 4s": {"electrons_per_atom": 1.4, "centre_eV": -8.84, "lower_mark_eV": -11.2, "upper_mark_eV": -3.3}, "Ge 4p": {"electrons_per_atom": 2.9, "centre_eV": -3.65, "lower_mark_eV": -7.5, "upper_mark_eV": -1.0}}, "states_at_the_fermi_level_per_eV_per_atom": 0.43, "mean_states_per_eV_per_atom_in_ranges_from_the_fermi_level": {"−1.5 to 0 eV": 0.51, "−0.3 to 0 eV": 0.49, "0 to 0.3 eV": 0.38, "0 to 1.5 eV": 0.47}, "shares_at_the_fermi_level_percent": {"Mn 3d": 54, "Ga 4p": 19, "Ge 4p": 14, "Ga 4s": 6, "Ge 4s": 2, "the rest": 4}, "states_at_the_fermi_level_per_eV_per_atom_of_its_element": {"Mn 3d": 0.7, "Ga 4s": 0.083, "Ga 4p": 0.25, "Ge 4s": 0.028, "Ge 4p": 0.19}}, "structure": {"origin_choice": 2, "cell": {"a": 4.055, "c": 5.904}, "sites": [["Mn", "2a", 0.75, 0.25, 0], ["Ga", "2c", 0.25, 0.25, 0.2995], ["Ge", "2c", 0.25, 0.25, 0.7227]], "relaxed_in": "r²SCAN", "starting_structure": "a calculated one from the Materials Project"}, "ground_state": {"method": "r²SCAN", "program": "our DFT code", "energy_above_hull_meV_per_atom": 41, "magnetic_order": "antiferromagnetic"}, "notes_on_the_results": {"notes": ["Within 1.5 eV of the Fermi level the density of states, per eV and atom and averaged over about 0.1 eV, is highest (0.99) at +1.30 eV. Within 1.5 eV of the Fermi level it is lowest (0.21) at +0.40 eV."]}, "run_times": {"this_property": ["Our DFT code, r²SCAN single point with density of states (6 atoms, 486 k-points, 2,816-point k-mesh for the density of states, spin-polarised): 49 s on 16 vCPUs (Intel Xeon)."]}}